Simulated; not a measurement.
{"formula": "RbBiCuCl6", "space_group": "C2", "property": "electric field gradients and quadrupole couplings", "method": {"name": "r²SCAN+U+rVV10 (U = 3 eV on Cu)", "program": "dft", "known_error": "In our tests on 74 crystals, none a known magnet or with a U, 83 quadrupole couplings lay typically 10% from the measured ones, but small ones can be far off, and in four salts with nearly degenerate d orbitals Fe's Mössbauer splittings were mostly 1.6 to 3 times too large."}, "notes": ["The gradients are for atoms at rest. Vzz is the tensor's principal value of largest size. A coupling is the size of eQVzz/h, for the isotope's tabulated quadrupole moment Q (Stone, IAEA, INDC(NDS)-0833, 2021, and for Bi arXiv:2503.19488). A site's number counts its element's sites in the structure's order. The gradients are calculated with harder PAW data than usual, which can change the gradients at elements other than Bi by about a tenth.", "Spin–orbit coupling is left out, which can move the gradients at and beside Bi. In our tests it moved some heavy elements' by next to nothing, and Bi's in Bi₂Se₃ by over half.", "The gradients are those of the magnetic state, whose order, uneven filling of the orbitals or slight distortion can give a site a gradient or an asymmetry that the structure's symmetry forbids. Where it makes a site's atoms differ, the largest is given. An NQR line leaves out the hyperfine field of that order, which would split it.", "The remaining notes are on the crystal's structure and ground state.", "In our tests on five chlorides and bromides, the gap in r²SCAN with a U was up to 1.5 eV too narrow.", "r²SCAN+U+rVV10 can choose the wrong magnetic order, or give one to a crystal that really has none.", "Where Cu is beyond divalent, the gap and the moments can be false: r²SCAN with a U gave both to LaCuO₃, whose films are paramagnetic metals (Wang et al., arXiv:2504.07369, 2025)."], "caution": "Some of these results are doubtful; see the notes after them.", "values": {"sites": {"Rb": {"Vzz_1e21_V_per_m2": -1.68, "asymmetry": 0.17, "isotope": "87Rb", "quadrupole_coupling_size_MHz": 5.42, "highest_NQR_line_MHz": 2.72}, "Bi": {"Vzz_1e21_V_per_m2": 15.6, "asymmetry": 0.63, "Vzz_axis": "towards a neighbouring Cl", "isotope": "209Bi", "quadrupole_coupling_size_MHz": 160, "highest_NQR_line_MHz": 25.7}, "Cu": {"Vzz_1e21_V_per_m2": -16.0, "asymmetry": 0.02, "isotope": "63Cu", "quadrupole_coupling_size_MHz": 85.1, "highest_NQR_line_MHz": 42.6}, "Cl1": {"Vzz_1e21_V_per_m2": 10.0, "asymmetry": 0.93, "isotope": "35Cl", "quadrupole_coupling_size_MHz": 19.8, "highest_NQR_line_MHz": 11.2}, "Cl2": {"Vzz_1e21_V_per_m2": -12.1, "asymmetry": 0.64, "isotope": "35Cl", "quadrupole_coupling_size_MHz": 24.0, "highest_NQR_line_MHz": 12.8}, "Cl3": {"Vzz_1e21_V_per_m2": 9.98, "asymmetry": 0.24, "isotope": "35Cl", "quadrupole_coupling_size_MHz": 19.7, "highest_NQR_line_MHz": 9.95}}}, "structure": {"cell": {"a": 6.992, "b": 11.233, "c": 7.036, "beta": 94.94}, "sites": [["Rb", "2a", 0, 0, 0], ["Bi", "2b", 0, 0.6572, 0.5], ["Cu", "2b", 0, 0.3125, 0.5], ["Cl", "4c", 0.1268, 0.4551, 0.7075], ["Cl", "4c", 0.1688, 0.1685, 0.6816], ["Cl", "4c", 0.1937, 0.7962, 0.7464]], "relaxed_in": "r²SCAN+U+rVV10 (U = 3 eV on Cu)", "starting_structure": "a calculated one from the Alexandria database"}, "ground_state": {"method": "r²SCAN+U+rVV10", "program": "dft", "energy_above_hull_meV_per_atom": 53, "magnetic_order": "ferromagnetic", "kind_of_order_is_decided_in_this_method": false}, "notes_on_the_results": {"notes": ["By Löwdin's projections, Bi's p orbital along the axis of Vzz holds 0.58 electrons, and the two across it 0.61 each on average. These counts move charge from anions to cations, so they compare only between sites with like neighbours, and to about 0.03 electron. In our tests an imbalance of under 0.2 electron followed the gradient poorly.", "Where the asymmetry is near 1, Vzz's sign and axis say little.", "The remaining notes are on the crystal's structure and ground state.", "The magnetic order is undecided, since the lowest states are too close to rank with confidence.", "The gap depends on the order: in r²SCAN+U+rVV10 and on the same k-points, another state, with opposed spins and no net moment, has a gap that is 0.10 eV wider.", "The electrons with a U may settle in several states, and this is the lowest that a search found in this cell."]}, "run_times": {"this_property": ["r²SCAN+U+rVV10 single point with electric field gradients (9 atoms, 160 k-points, spin-polarised, 800 eV cutoff): 82 s on 16 vCPUs (Intel Xeon).", "r²SCAN+U+rVV10 single point (9 atoms, 160 k-points, spin-polarised): 50 s on 16 vCPUs (Intel Xeon).", "Together these used 35 vCPU-minutes."]}}